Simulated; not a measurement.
{"material": "amorphous Si₆₅Mg₃₅ oxynitride with 56% N", "nominal_atomic_percent": {"Mg": 15.29, "N": 31.54, "O": 24.78, "Si": 28.4}, "how_its_cells_were_made": "The learned potential PET-MAD-S 1.6 cooled 6 melts of about 99 atoms (starting temperature 3800 to 4000 K) at 83 to 87 K/ps, with its pressure corrected to DFT's, to 45% of their starting temperature, and then to 300 K in a few ps. VASP, in r²SCAN+rVV10 without spin, then relaxed each glass's atoms and volume at 0 K. Springs kept the hot anions from pairing. So fast a quench leaves more disorder than a real glass has, and the composition may really crystallise or unmix.", "cells": 6, "density": {"method": "The volume that VASP's r²SCAN+rVV10 gave after the learned potential's quench.", "known_error": "It was 4% from the measured density (root mean square) in 45 oxide glasses and dense films.", "g_per_cm3": 2.9}, "thermal_conductivity": {"method": "Calculated by the harmonic theory of Allen and Feldman, in r²SCAN+rVV10 without spin, by our plane-wave PAW DFT code. That relaxed each cell's atoms again at its volume, to 0.003 eV/Å, and found its force constants by perturbation theory, at 500 eV and Γ. They were interpolated to 4×4×4 wavevectors, with the long-ranged forces of the Born charges. A mode's diffusivity sums its couplings to the others by the heat flux, and we gave that sum's delta function a Gaussian's standard deviation of 1.5 to 1.6 meV, which is four spacings of the lower half of the modes. The modes have Bose–Einstein statistics, and the structure is frozen at every temperature. Anharmonicity, the long free paths of sound waves, any electrons' heat and a film's interfaces are left out.", "known_error": "It usually reads low, and it failed its check on films. For about 55 bulk oxide glasses at room temperature, it gave a median 0.8 of the measured value, and 0.65 to 1.1 for eight in ten. About a quarter of those were measured as diffusivities, which we multiplied by our own heat capacities. For 19 oxide and nitride films the median was 0.8 too, but that range was 0.5 to 1.6, and it predicted the changes between one laboratory's films no better than assuming none. In–Zn and In–Ga–Zn oxides read 0.45 to 0.75, and no oxide of Hf or Zr could be checked. Other temperatures are nearly unchecked, and the cold values can be much lower still, as Si₃N₄'s was at 100 K.", "numerical_tests": "In tests on three to fourteen oxide cells each, other k-points, a higher cutoff or HSE06 moved the value at 300 K by under 2%. Twice the atoms moved Al₂O₃'s by 2%, and SiO₂'s by −1 ± 8%. VASP's force constants, with our own sum, agreed within 3% in two cells.", "cautions": ["Some of these results are doubtful; see the notes after them."], "at_300_k_w_per_m_k": 1.24, "its_standard_error_over_the_cells": 0.01, "by_cell_at_300_k_w_per_m_k": {"1": 1.3, "2": 1.22, "3": 1.23, "4": 1.23, "5": 1.23, "6": 1.22}, "thermal_diffusivity_at_300_k_mm2_per_s": 0.564, "by_temperature_w_per_m_k": {"100 K": 0.509, "150 K": 0.786, "200 K": 0.988, "250 K": 1.13, "300 K": 1.24, "400 K": 1.38, "500 K": 1.47, "600 K": 1.52}, "notes_on_the_results": {"cautions": ["In cells 1, 2, 4, 5 and 6, halving or doubling the Gaussian changes the value at 100 K by 10 to 13%."]}}, "minimum_thermal_conductivity": {"method": "Cahill and Pohl's formula, for comparison, with the speeds of sound from Voigt's averages of VASP's r²SCAN+rVV10 elastic constants. For those a learned potential proposed how the ions follow a strain.", "known_error": "For about 75 oxides and nitrides, the value at 300 K was a median 1.0 times the measured one, and 0.7 to 1.6 for eight in ten. Such cells' Young's moduli average about a fifth under the measured ones, so the speeds are probably a tenth low.", "longitudinal_and_transverse_speeds_km_per_s": [8.46, 4.82], "at_300_k_w_per_m_k": 1.4, "at_high_temperature_w_per_m_k": 2.0}, "thermodynamics": {"method": "Our harmonic sums over the same r²SCAN+rVV10 modes of our DFT code, at constant volume.", "known_error": "They weren't checked against measurements. They leave out anharmonicity, expansion, the glass transition and the configurational entropy.", "heat_capacity_j_per_g_k": {"100 K": 0.223, "150 K": 0.391, "200 K": 0.537, "250 K": 0.659, "300 K": 0.759, "400 K": 0.904, "500 K": 0.998, "600 K": 1.06}, "vibrational_entropy_at_300_k_j_per_k_and_mole_of_atoms": 12.7, "zero_point_energy_mev_per_atom": 98.9}, "vibrations": {"method": "Our sums over the same harmonic r²SCAN+rVV10 modes and Allen–Feldman diffusivities of our DFT code, with the cells pooled. A participation ratio is 1 where all atoms share a mode's energy equally.", "known_error": "They weren't checked against measurements. In four cells of various glasses, VASP's wavenumbers agreed within about 5 cm⁻¹ (root mean square). So small a cell describes the lowest band poorly, and overstates a localised mode's participation ratio.", "columns": ["per cent of the modes", "their mean diffusivity in mm²/s", "per cent of the conductivity at 300 K", "their mean participation ratio at Γ", "per cent of the infrared intensity at Γ, by the Born charges of every cell"], "by_wavenumber_per_cm": {"0 to 100": [2.2, 1.47, 9.1, 0.22, 0.3], "100 to 200": [10.8, 0.788, 23.6, 0.4, 1.6], "200 to 300": [13.8, 0.67, 23.9, 0.43, 3.0], "300 to 400": [13.9, 0.588, 18.8, 0.48, 5.0], "400 to 500": [12.7, 0.466, 11.9, 0.47, 8.5], "500 to 600": [10.1, 0.349, 5.9, 0.4, 8.7], "600 to 700": [7.1, 0.241, 2.4, 0.3, 7.1], "700 to 800": [6.8, 0.195, 1.4, 0.26, 11.6], "800 to 900": [6.5, 0.189, 1.1, 0.2, 19.5], "900 to 1000": [7.0, 0.209, 1.0, 0.17, 16.9], "1000 to 1100": [5.9, 0.245, 0.7, 0.14, 12.1], "1100 to 1200": [2.8, 0.206, 0.2, 0.07, 5.1], "1200 to 1300": [0.4, 0.057, 0.0, 0.03, 0.5]}}, "dielectric_response": {"method": "Perturbation theory in r²SCAN+rVV10 by our DFT code, on a shifted 2×2×2 mesh, with the ions' part from the harmonic modes at Γ. One soft mode can dominate that part in a cell, so these are medians over every cell.", "known_error": "These weren't themselves checked against measurements. In 356 oxide cells both constants were a median 2% above those of a method in VASP, whose static constant erred by about 25% against measured oxides. That one was 1.6 to 1.8 times too high for five of nine films with much La or Zr, and only 0.4 to 0.6 of the four highest measured constants, those of Nb₂O₅, SrTa₂O₆, LaLuO₃ and a bismuth borate.", "electronic_dielectric_constant": 3.36, "static_dielectric_constant": 8.73, "mean_born_charges_e": {"Mg": 2.08, "N": -2.28, "O": -1.93, "Si": 3.09}}, "run_times": ["r²SCAN+rVV10 relaxation, perturbation theory with a field and Allen–Feldman sums in our DFT code, 6 runs (96 to 101 atoms): 315 to 399 s each on 16 vCPUs (AMD EPYC)."]}